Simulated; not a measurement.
{"property": "binding energies and charge levels of a defect pair", "host": "rutile SnO₂", "formula": "SnO2", "space_group": "P4_2/mnm", "defect": "an interstitial H next to an interstitial H", "symbol": "H_i–H_i", "method": "The defects' values and the gaps are calculated by DFT, and not measured. The main ones are the hybrid HSE06's, with PBE0's and r²SCAN's beside them where those were obtained. The program is the DFT code, a plane-wave PAW code, at 420 eV, with one mean-value k-point in each supercell. In every functional the cell is held at r²SCAN's lattice, and the host's sites and the distances between them are r²SCAN's. At each charge r²SCAN relaxed many starts in the small cell (sites, bonds made or broken, spins and random moves), and the best of those in the main cell. HSE06 then relaxed the best few at the charges that might be stable, with further starts where a carrier might settle on one atom. PBE0, whose gap is wider, relaxed HSE06's lowest states again. Charged cells have Kumagai and Oba's correction (Phys. Rev. B 89, 195205), by our own code, with the static permittivity. Band edges are the perfect crystal's in the same functional, a hybrid's from a coarse mesh plus r²SCAN's change to a fine one, and they aren't shifted to the measured gap. As a check of the size, r²SCAN's lowest structures were relaxed again in the large cell. There is no spin–orbit coupling, dispersion term or vibrational energy. Each run's spin is collinear and fixed. Open shells with no net spin were tried only on dangling bonds in a covalent crystal, or where some moments had turned over by themselves. Holes on separate anions were mostly tried only with parallel spins, so their net spin is undecided.", "known_error": "Against 60 measured levels of pairs, most of them in Si and none a deep one in an oxide, this method's HSE06 missed by 0.09 eV on average and by at most 0.42, so close levels or spins may be in the wrong order, and 14 of the 60 came out metastable or at or beyond a band's edge. Against 18 measured binding energies HSE06 missed by 0.21 eV on average and by at most 0.74, nearly always binding too strongly. Other functionals' values weren't checked against measurements. Levels in wide-gap oxides and nitrides are probably less sure, since they move with the share of exact exchange. The large cell moved about 95% of r²SCAN's levels and bindings by 0.09 eV or less, though it tends to move a layered host's further. Searching 61 defects again, with three times the random moves, found a lower state in HSE06 for 5 of them, by 0.2 to 0.5 eV, and at 7 of 183 stable charges.", "definitions": "The two parts are nearest neighbours of their kinds of site, and an interstitial lies beside its partner or on an atom beside it. A binding energy is the separate parts' energy less the pair's, so it's positive where they attract. At a fixed charge the parts share it in the cheapest way that their counted states allow, which may leave a hole (h⁺) or an electron (e⁻) to the crystal. At a given Fermi level each has its own stable charge, and electrons come and go at that level. A neutral defect is the lowest of its neutral state and its charged ones with their carriers given to the crystal, at the band's edge or self-trapped. Each charge has the lowest sites, shape and spin that were found for it, so a level may join states on unlike sites. Levels are thermodynamic. Stable charges, structures and unlabelled values are HSE06's. A level at or just beyond an edge is of a localised state, and may lie inside the real gap, above all where HSE06's is too narrow. Another functional's values are for the same charges, from its own valence band, and may lie outside its own gap. They're left out where no such state was obtained in it, or its lowest isn't counted. A state isn't counted if a carrier has over 30% of its weight spread on the far half of the atoms, so shallow, hydrogen-like levels are missing, and such a donor or acceptor shows as charged across the gap. Nor is one in which the host breaks down at an extreme charge, by joining its anions with more holes than the parts bring or by further atoms leaving their sites, though most that have a milder charge's shape do count, as do most pairs with v_O at +2. Such states weren't searched in full. A state's energy is its cell's less the perfect cell's, with its electrons exchanged at the valence band's top and no reservoir for its atoms. Its nearest atoms are in Å from its middle. An atom's moment is the spin in its share of the cell, which can be a neighbour's dangling bond's. A small v is a vacancy.", "notes_with_values_in_HSE06_unless_they_name_another_method": [], "band_gap_eV": {"HSE06": 2.84, "PBE0": 3.55, "r2SCAN": 1.77}, "binding_energies": {"at_fixed_charge": [{"reaction": "H_i(+1) + H_i(+1) → H_i–H_i(+2)", "binding_eV": {"HSE06": -0.31, "PBE0": -0.31, "r2SCAN": -0.3, "r2SCAN_in_the_large_cell": -0.28}}], "by_fermi_level_in_HSE06": [{"fermi_level": "the valence band's top", "reaction": "H_i(+1) + H_i(+1) → H_i–H_i(+2)", "binding_eV": {"HSE06": -0.31}}, {"fermi_level": "mid-gap", "reaction": "H_i(+1) + H_i(+1) → H_i–H_i(+2)", "binding_eV": {"HSE06": -0.31}}, {"fermi_level": "the conduction band's bottom", "reaction": "H_i(+1) + H_i(+1) → H_i–H_i(+2)", "binding_eV": {"HSE06": -0.31}}], "between_neutral_defects_in_HSE06": {"binding_eV": {"HSE06": -0.31}, "with_their_carriers_in_the_crystal": ["H_i–H_i(+2)", "H_i(+1)"]}}, "stable_charges_in_HSE06": [2], "charge_transition_levels": [], "parts_alone": {"H_i": {"stable_charges_in_HSE06": [1], "charge_transition_levels": []}}, "states": [{"method": "HSE06", "charge": 2, "stable_for_fermi_levels_eV": [0.0, 2.84], "net_spin_μB": 0, "structure": "One H lies between the sites, with 1 O at 0.98 Å. One H lies between the sites, with 1 O at 0.98 Å. Those two atoms are 3.19 Å apart.", "energy_eV": {"HSE06": -36.945}, "of_which_Kumagai_Oba_correction_eV": 0.684, "nearest_atoms": ["H 0.00 0.00 -1.60", "H 0.00 0.00 1.60", "O 0.61 0.76 -1.58", "O 0.61 0.77 1.58", "O -1.00 -1.87 -1.59", "O -1.00 -1.87 1.59", "O -1.62 0.41 3.18", "O -1.62 0.41 -3.18", "O -1.62 0.43 0.00", "Sn 2.37 -0.60 -1.60", "Sn 2.37 -0.60 1.60", "O 1.32 -1.44 -3.17", "O 1.32 -1.44 3.17", "O 1.35 -1.45 0.00", "Sn -0.23 1.93 3.27", "Sn -0.23 1.93 -3.27", "Sn -0.31 2.00 0.00", "Sn -2.60 -0.54 1.60", "Sn -2.60 -0.53 -1.60"], "next_state_found": {"method": "HSE06", "higher_by_eV": {"HSE06": 0.07}, "net_spin_μB": 0, "structure": "One H lies between the sites, with 1 O at 0.98 Å. One H lies between the sites, with 1 O at 0.98 Å. Those two atoms are 3.19 Å apart."}}], "search": {"charges_tried": [0, 1, 2], "r2SCAN_relaxations_in_the_small_cell": 152, "r2SCAN_relaxations_in_the_main_cell": 13, "HSE06_relaxations": 3}, "host_crystal": {"lattice": "relaxed in r²SCAN", "primitive_cell_Å": ["0.0000 0.0000 3.2003", "4.7600 0.0000 0.0000", "0.0000 4.7600 0.0000"], "atoms_Å": ["Sn 0.0000 0.0000 0.0000", "Sn 2.3800 2.3800 1.6002", "O 1.4560 1.4560 0.0000", "O 3.3040 3.3040 0.0000", "O 0.9240 3.8361 1.6002", "O 3.8361 0.9240 1.6002"], "static_permittivity_in_r2SCAN_xx_yy_zz": [11.9, 11.9, 9.6], "supercells": {"small": {"atoms": 72, "nearest_image_Å": 9.6}, "main": {"atoms": 120, "nearest_image_Å": 12.4, "matrix": [[-2, 2, -1], [2, -1, -2], [-2, -2, 1]], "k_point": [0.188, -0.23, 0.25]}, "large": {"atoms": 288, "nearest_image_Å": 16.5}}}, "run_times": ["search of many r²SCAN relaxations, four at a time, in the small cell, 5 runs (73 to 74 atoms): 430 to 961 s each on 16 vCPUs (AMD EPYC).", "r²SCAN relaxation, in the main cell, 14 runs: 36 to 252 s each on 8 vCPUs (AMD EPYC, Intel Xeon).", "HSE06 band edges, in the primitive cell (6 atoms): 9 s on 32 vCPUs (AMD EPYC).", "r²SCAN band edges, in the primitive cell, 2 runs (6 atoms): 8 s each on 32 vCPUs (AMD EPYC).", "HSE06 relaxation, in the main cell, 4 runs: 6 s each on one H100.", "r²SCAN relaxation, in the large cell, 2 runs: 4 to 6 s each on one H100.", "PBE0 relaxation, in the main cell, 2 runs: 5 to 6 s each on one H100.", "PBE0 band edges, in the primitive cell (6 atoms): 8 s on 32 vCPUs (AMD EPYC)."]}